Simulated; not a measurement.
{"formula": "Pt2AlCrO8", "space_group": "Immm", "property": "magnetic moments under pressure", "method": {"name": "r²SCAN, from cells of slightly less and more volume with the shape and atoms relaxed, at 0 K", "program": "dft", "known_error": "In our tests of r²SCAN on three strongly magnetic metals, the net moment's fall with pressure was within 12% of the measured one in two of them, but three times too small in YFe₂, and in 29 crystals whose d ln m/d ln V was 1 or more, another meta-GGA found no magnetic order in half, and typically differed by a factor of two in the rest."}, "notes": ["The values leave out spin–orbit coupling.", "The remaining notes are on the crystal's structure and ground state.", "Without a U, r²SCAN can turn an insulating oxide or halide with moments into a metal.", "r²SCAN can give a metal moments that are too large, or that the real one lacks, and can choose the wrong order."], "caution": "The crystal's structure or ground state is in some doubt; see the notes after the results.", "values": {"log_moment_slope_with_log_volume": 1.95, "hydrostatic_bulk_modulus_GPa": 249}, "structure": {"cell": {"a": 6.036, "b": 6.28, "c": 6.328}, "sites": [["Pt", "4e", 0.2486, 0, 0], ["Al", "2c", 0.5, 0.5, 0], ["Cr", "2d", 0.5, 0, 0.5], ["O", "4i", 0, 0, 0.2017], ["O", "4j", 0.5, 0, 0.2013], ["O", "8n", 0.2505, 0.3131, 0]], "relaxed_in": "r²SCAN", "starting_structure": "a calculated one, made by putting other elements into a structure from the Materials Project or the Crystallography Open Database and relaxing it with the learned potential PET-OMat"}, "ground_state": {"method": "r²SCAN", "program": "dft", "energy_above_hull_meV_per_atom": 18, "magnetic_order": "ferromagnetic", "kind_of_order_is_decided_in_this_method": false}, "notes_on_the_results": {"notes": ["With 2% less and more volume (steps of 0.02 in ln V), and the shape and atoms relaxed, in the same magnetic order, the pressure changes by +5.23 and −4.73 GPa, which is a bulk modulus of 249 GPa. Each 1% of volume changes a by 0.23%, b by 0.34% and c by 0.43%.", "The integral of the spin density's size, which is 0.25 μB per atom, changes by −3.79% when squeezed and by +4.02% when stretched, so d ln m/d ln V is 1.95. The net moment changes by +0.026 and −0.026 μB per formula unit.", "The remaining notes are on the crystal's structure and ground state.", "The magnetic order is undecided, since the lowest states are too close to rank with confidence."]}, "run_times": {"this_property": ["r²SCAN relaxation in a fixed cell, 6 runs (12 atoms, 9×9×9 k-mesh, spin-polarised): from 21 s (3 steps) to 40 s (4 steps) on 16 vCPUs (AMD EPYC), summing to 2.8 min."]}}